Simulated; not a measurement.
{"property": "core-level binding energies and their shifts (XPS)", "surface": "bare monoclinic HfO₂(-111)", "species": "EtOH (ethanol), adsorbed whole. Its O is bonded to 1 Hf of the surface. It donates 1 hydrogen bond.", "structure_from": "r²SCAN+rVV10 in our DFT code relaxed it, after a search with a learned potential. It's the lowest structure found in which the adsorbate stays whole, and its reactions, which may lead lower, weren't searched for. In that functional it lies at -1.62 eV from the clean slab and the free adsorbate.", "series": ["Core levels after adsorption of water and the alcohols, ROH, on bare monoclinic HfO₂(-111), changing the group R", "Core levels after adsorption of ethyl compounds, EtX, on bare monoclinic HfO₂(-111), changing the head group X", "Core levels after adsorption of EtOH on bare oxides, changing the oxide", "Core levels after adsorption of EtOH on bare HfO₂, changing its form and face", "Core levels after adsorption of EtOH on monoclinic HfO₂(-111), changing how the surface is ended"], "slab": "The slab was cut from the bulk crystal, with 3 trilayers, of which the lowest is held. Its back is bare and relaxed. Here its cell has 73 O, 36 Hf, 2 C and 6 H in all, on 1.31 nm², which makes 0.76 of the added species per nm².", "definition": "A binding energy is the energy that takes one electron out of that atom's core shell, with the other electrons relaxed and the nuclei held, as in the main line of an X-ray photoelectron spectrum (XPS). It counts from the clean face's vacuum level, with the substrate's own lines held where they are on the clean face, as spectra are aligned in practice. A measured spectrum counts from the sample's Fermi level, and so lies several eV lower, so it's the distances between the lines here, the substrate's included, that compare with one. A shift is this line less the other, so that a positive one is a higher binding energy. Its initial-state part is the change in the depth of the shell's Kohn–Sham level without a hole, and its final-state part is the rest, which is negative where the hole is better screened. Satellites, multiplets and vibrations are left out.", "method": "Plane-wave PAW DFT in VASP 6.6.1, in r²SCAN, HSE06 and PBEsol, all on that one structure, with a cutoff of 450 eV, real-space projectors, Gaussian smearing of 0.05 eV, the Γ point, and the Coulomb kernel cut off across the vacuum. The PAW files are O, Hf_sv_GW, C and H. Each energy is the difference of two self-consistent total energies, with and without the hole (ΔSCF). The hole is spherical and has no spin, and the rest of the core is frozen. The runs have no spin. The electron leaves the slab. Our own classical correction turns the thin slab, with a hole in every cell, into a thick solid with one hole. It treats the hole as a charge in a layered dielectric (after Komsa and Pasquarello, Phys. Rev. Lett. 110, 095505, 2013), whose permittivity is the slab's own answer to a field in r²SCAN. With a hole the bands' fillings are held, with few or no empty bands, so VASP's warnings of too few bands and of their order are expected. The energy is minimised until a step gains under 3 meV, or for at most 16 steps (twice, if those still gain over 30), in PBEsol from the ground state's orbitals, and then in each other functional from the last one's. That aims at the state which grows out of the ground state, though where the hole pulls an empty level down, electrons can drift into it. Charges are Bader's, from critic2, and count the hole's own. They're only a rough guide to a shift, since a hole makes its atom's basin swell, and the border between two atoms of one element moves easily. So a species' gain of Bader electrons overstates what the hole draws from the slab, most of all where its atom is bonded to the surface. A bond here is a distance within about 0.4 Å of the sum of two covalent radii.", "scale": "The calculation gives only differences, so each functional is made to match one measured line of each element, which no shift depends on: O 1s at 539.9 eV in H2O gas (as given by Ozaki et al., 2016); C 1s at 290.84 eV in CH4 gas (as given by Wang and Chong, 2025); Hf 4f7/2 at 14.2 eV from the Fermi level in hafnium (as given by the X-Ray Data Booklet), with HSE06 made to match r²SCAN on HfCl4 gas instead. ", "known_errors": "Our lab check was on OH, water and small molecules on oxides, half of them on TiO₂. r²SCAN missed 14 measured shifts between two lines of one element in one sample by 0.30 eV on average, or 11% of their mean size (HSE06 by 0.31 eV and PBEsol by 0.29 eV), and by 1.1 at most, and had the right sign in 14 of the 14 of 0.2 eV or more. It missed 4 distances between lines of unlike elements by 0.34 eV on average, or 0.16% (HSE06 by 0.26 eV and PBEsol by 0.53 eV), and by 0.5 at most. That met our own marks. It had no case like this one, with such a species on this sort of substrate, so these values' errors may be larger. A transition metal's own line in a compound is less sure: r²SCAN missed 6 measured shifts of Ti, Cr, Fe and Co between gases by 0.45 eV on average, or 18% (HSE06 by 0.30 eV). The scale of Hf is set in a metallic crystal, and carries over to other materials less well. On such scales r²SCAN's binding energies of gases were off from measurements by -0.1 to +0.1 eV for Sn, -1.2 to -0.3 eV for Ti, -1.1 to -0.3 eV for Cr, +0.3 to +0.4 eV for Fe and +0.2 to +0.9 eV for Co (at most 0.3%), and no other element was tested. A distance between such a line and another element's has that error too, and shifts between like compounds should be surer. On the molecules by which we chose the PAW files, r²SCAN's shifts differed on average from those of all-electron PySCF, whose whole core relaxes, by 0.03 eV for O (2%; 8 molecules; 0.05 eV in the final-state part alone), 0.05 eV for C (1%; 10 molecules; 0.03 eV in the final-state part alone) and 0.04 eV for Hf (2%; 3 molecules; 0.25 eV in the final-state part alone). In tests on a few insulators and semiconductors, a line moved by 0.03 eV on average and 0.16 at most with the holes twice as far apart, at the same coverage (21 holes, in PBEsol); by 0.03 eV on average and 0.10 at most with a thicker slab (9 holes, in PBEsol); by 0.01 eV on average and 0.08 at most with a finer k-mesh (15 holes, in PBEsol); by 0.03 eV on average and 0.13 at most with a cutoff of 600 eV and exact projectors (9 holes, in r²SCAN). Between our thin slabs of one compound, the distance of the substrate's own lines from each other varies by up to about 0.4 eV (0.7 in SrTiO₃). No shift of a surface species from a free molecule was checked against measurements, and such a one also has the error of the face's vacuum level. The lines are for this coverage, and include the field of the species in the other cells. In three PBEsol tests outside metals, a quarter of the coverage moved a line by 0.14 to 0.37 eV, or 14 to 27% of the species' change to the vacuum level. A line also depends on its structure: bonds 0.02 Å shorter moved one molecule's Hf 4f by 0.22 eV.", "substrate": {"about": "Its own lines are of a hole on one atom near the clean slab's middle, which is only 4 Å under its outermost atoms, moved by their initial-state shifts to the mean of that element's atoms there.", "binding_energy_eV": {"Hf 4f7/2": {"r²SCAN": 21.57, "HSE06": 21.54, "PBEsol": 21.24}, "O 1s": {"r²SCAN": 535.48, "HSE06": 535.48, "PBEsol": 535.65}}, "standard_deviation_of_those_atoms'_levels_in_r²SCAN_eV": {"Hf": 0.1, "O": 0.33}, "electronic_permittivity_in_the_slab's_middle_in_r²SCAN": 4.5, "change_of_the_vacuum_level_from_the_clean_face's_in_r²SCAN_eV": -0.48}, "lines": [{"line": "O 1s", "atom": "O1", "which_is": "O in EtOH, bonded to H and C, and to Hf of the surface", "atoms_like_it_with_itself": 1, "bond_lengths_ang": {"H": [1.06], "C": [1.43], "surface Hf": [2.21]}, "hydrogen_bonds": ["donated to O, 1.46 Å from the H"], "height_over_the_clean_face's_outermost_heavy_atom_ang": 0.7, "binding_energy_eV": {"r²SCAN": 537.75, "HSE06": 537.74, "PBEsol": 537.81}, "shifts": [{"from": "the substrate's own line", "eV": {"r²SCAN": 2.27, "HSE06": 2.26, "PBEsol": 2.15}, "initial-state_part_in_r²SCAN_eV": 1.09, "final-state_part_in_r²SCAN_eV": 1.18}, {"from": "free EtOH's O bonded to H and C", "eV": {"r²SCAN": -1.01, "HSE06": -1.02, "PBEsol": -1.02}, "initial-state_part_in_r²SCAN_eV": 1.23, "final-state_part_in_r²SCAN_eV": -2.24}], "in_r²SCAN": {"bader_charge_without_and_with_the_hole_e": [-1.27, -0.76], "species'_gain_of_bader_electrons_with_the_hole": 0.22, "correction_for_the_hole's_images_already_included_eV": 2.49}}, {"line": "C 1s", "atom": "C2", "which_is": "C in EtOH, bonded to 2 H, O and C", "atoms_like_it_with_itself": 1, "bond_lengths_ang": {"H": [1.09, 1.09], "O": [1.43], "C": [1.51]}, "height_over_the_clean_face's_outermost_heavy_atom_ang": 1.9, "binding_energy_eV": {"r²SCAN": 291.89, "HSE06": 291.95, "PBEsol": 291.84}, "shifts": [{"from": "free EtOH's C bonded to 2 H, O and C", "eV": {"r²SCAN": -0.45, "HSE06": -0.43, "PBEsol": -0.52}, "initial-state_part_in_r²SCAN_eV": 0.95, "final-state_part_in_r²SCAN_eV": -1.4}], "in_r²SCAN": {"bader_charge_without_and_with_the_hole_e": [0.51, -0.57], "species'_gain_of_bader_electrons_with_the_hole": 0.15, "correction_for_the_hole's_images_already_included_eV": 2.67}}, {"line": "C 1s", "atom": "C3", "which_is": "C in EtOH, bonded to 3 H and C", "atoms_like_it_with_itself": 1, "bond_lengths_ang": {"H": [1.09, 1.09, 1.09], "C": [1.51]}, "height_over_the_clean_face's_outermost_heavy_atom_ang": 2.3, "binding_energy_eV": {"r²SCAN": 290.46, "HSE06": 290.49, "PBEsol": 290.42}, "shifts": [{"from": "free EtOH's C bonded to 3 H and C", "eV": {"r²SCAN": -0.27, "HSE06": -0.25, "PBEsol": -0.35}, "initial-state_part_in_r²SCAN_eV": 0.94, "final-state_part_in_r²SCAN_eV": -1.21}], "in_r²SCAN": {"bader_charge_without_and_with_the_hole_e": [0.04, -1.08], "species'_gain_of_bader_electrons_with_the_hole": 0.1, "correction_for_the_hole's_images_already_included_eV": 2.77}}, {"line": "Hf 4f7/2", "atom": "Hf4", "which_is": "surface Hf bonded to 6 O, and to O of the species", "atoms_like_it_with_itself": 1, "bond_lengths_ang": {"O": [2.09, 2.11, 2.12, 2.13, 2.16, 2.2], "species O": [2.21]}, "height_over_the_clean_face's_outermost_heavy_atom_ang": -1.3, "binding_energy_eV": {"r²SCAN": 21.64, "HSE06": 21.63, "PBEsol": 21.3}, "shifts": [{"from": "the substrate's own line", "eV": {"r²SCAN": 0.07, "HSE06": 0.09, "PBEsol": 0.06}, "initial-state_part_in_r²SCAN_eV": -0.03, "final-state_part_in_r²SCAN_eV": 0.1}], "in_r²SCAN": {"bader_charge_without_and_with_the_hole_e": [2.65, 2.79], "correction_for_the_hole's_images_already_included_eV": 2.21}}], "agreement_of_the_functionals": {"shifts_whose_sign_they_agree_on": 4, "shifts_whose_sign_they_disagree_on": 0, "other_shifts_within_0.1_eV_of_zero_in_one_or_more": 1, "their_mean_span": "0.07 eV, or 8% of the shifts' mean size"}, "clean_face's_top_atoms'_binding_energies_in_r²SCAN_eV": ["O bonded to 2 Hf, 0.0 Å deep: 534.35", "Hf bonded to 6 O, 1.4 Å deep: 21.67", "O bonded to 3 Hf, 0.5 Å deep: 535.17", "Hf bonded to 7 O, 1.4 Å deep: 21.33", "O bonded to 4 Hf, 2.2 Å deep: 535.37", "O bonded to 3 Hf, 1.0 Å deep: 535.04", "O bonded to 3 Hf, 2.5 Å deep: 535.28"], "structure": {"about": "In Å, with z along the outward normal. The atoms with lines are numbered, and the rest of the species and the slab's nearest atoms follow.", "cell_ang": [[11.87, 0.0, 0.0], [-4.945, 11.033, 0.0], [0.0, 0.0, 23.0]], "atoms": ["O1 0.00 0.00 0.00", "C2 0.81 -0.02 1.19", "C3 1.03 1.40 1.65", "Hf4 0.41 0.79 -2.02", "H 0.08 1.90 1.85", "H 1.56 1.99 0.89", "H 1.63 1.42 2.56", "H 1.76 -0.51 0.98", "H 0.27 -0.60 1.94", "H -0.49 -0.92 -0.17", "O -1.20 -2.10 -0.67", "O -1.61 0.23 -2.01", "O 0.83 -1.19 -2.62", "O 1.59 2.37 -2.79", "O -0.72 2.57 -1.71", "O 2.41 0.39 -1.32", "O 0.04 0.75 -4.19", "Hf -2.82 -1.38 -1.65", "Hf -0.15 -3.10 -2.14", "O 2.35 4.18 -1.13", "Hf 3.49 2.28 -1.61", "Hf 2.89 -1.64 -1.86", "O 1.68 -3.17 -1.12", "Hf 1.18 -1.08 -4.71", "Hf -2.73 2.02 -1.89", "Hf 1.34 2.34 -4.94", "Hf 0.48 4.25 -2.09", "O 2.46 0.50 -4.89", "O -1.90 -2.32 -3.15"]}, "run_times": ["the ground state of a slab in VASP, in PBEsol and then r²SCAN and then HSE06, with its answer to a field (117 atoms): 3,884 s on 16 vCPUs (AMD EPYC).", "a core hole of a slab in VASP, in PBEsol and then r²SCAN and then HSE06, 4 runs (117 atoms): 1,579 to 3,056 s each on 16 vCPUs (AMD EPYC, Intel Xeon)."]}